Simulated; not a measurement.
{"formula": "NdAlGe", "space_group": "I4_1md", "property": "sound speeds, the Debye temperature, and rough estimates of the thermal conductivity", "method": {"name": "Christoffel's equation for sound, starting from the crystal as relaxed in PBE", "program": "dft", "run_in": "PBE", "by_quantity": ["Debye temperature, longitudinal speed of sound, transverse speed of sound: PBE, from the elastic constants"], "in_general": "The elastic constants, from strained cells in the ground state's own method, give the speeds and the Debye temperature. Cahill's model gives the conductivity of a glass, and Slack's formula a rough one for the crystal, with no scattering calculated and the anharmonicity guessed from Poisson's ratio. In our test on 51 measured crystals, with r²SCAN's elastic constants, Slack's was typically off by a factor of 2.6, either way. The ground state's own program gives the stresses. Our own scripts fit the elastic constants to them, and apply the published formulas.", "caveats": ["Our PAW files hold the 4f electrons of Nd in the core, as those of a trivalent ion, so its 4f moments and levels are left out unless a method treats that shell by name."]}, "values": {"longitudinal_sound_speed_of_a_polycrystal_in_km/s": 4.93, "shear_sound_speed_of_a_polycrystal_in_km/s": 2.94, "Debye_mean_of_the_sound_speeds_in_km/s": 3.24, "highest_sound_speed_in_any_direction_in_km/s": 5.28, "lowest_sound_speed_in_any_direction_in_km/s": 2.49, "acoustic_impedance_of_a_polycrystal_in_MRayl": 29.6, "Debye_temperature_from_the_elastic_constants_in_K": 342, "least_lattice_thermal_conductivity_at_300_K_by_Cahill's_model_in_W/(m_K)": 0.7, "lattice_thermal_conductivity_at_300_K_by_Slack's_formula_in_W/(m_K)": null}, "structure": {"cell": {"a": 4.272, "c": 14.767}, "sites": [["Nd", "4a", 0, 0, 0], ["Al", "4a", 0, 0, 0.4159], ["Ge", "4a", 0, 0, 0.582]], "relaxed_in": "PBE", "starting_structure": "a calculated one from the Materials Project"}, "notes_on_the_results": {"notes": ["Sound, from the elastic constants by the DFT code's PBE: in a polycrystal 4.93 km/s lengthwise and 2.94 in shear, from a bulk modulus of 76.8 GPa, a shear modulus of 51.9 GPa and a density of 6.01 g/cm³. Its acoustic impedance is 29.6 MRayl.", "The three waves' speeds in km/s are 4.48, 3.32 and 3.04 along a; 5.28, 3.04 and 3.04 along c. Over all directions they range from 2.49 to 5.28.", "Debye temperature: 342 K, from a mean speed of 3.24 km/s, which is over the single crystal's directions and weights the slowest waves most.", "Cahill's model gives 0.70 W/(m K) at 300 K for the conductivity that its lattice would have as a glass, which is roughly the least that it could have.", "In PBE it is a metal, whose electrons carry and scatter heat, so Slack's estimate is left out."]}, "run_times": {"this_calculation": ["PBE relaxation in a fixed cell for the elastic constants, 4 runs (6 atoms, 16×16×16 k-mesh): from 33 s (4 steps) to 99 s (5 steps) on 16 vCPUs (AMD EPYC), summing to 4.2 min."]}}